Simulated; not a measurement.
{"formula": "LiBaPt2Sn2", "space_group": "P-3m1", "property": "Bader charges", "method": {"name": "r²SCAN, with Bader's analysis of the density", "program": "our DFT code", "known_error": "In our tests on over 100 crystals, our DFT code's and VASP's mean charges of an element differed by 0.01 e in the median, and by about 0.3 e at most, in perchlorates, where our DFT code's match a calculation with all the electrons."}, "notes": ["A Bader charge is not an oxidation state: in a salt it's usually smaller, and in an alloy it also counts how the atoms share the space.", "Our own script averages the atoms' charges, and gives any maximum of the density on a bond between two like atoms of a non-metal or metalloid to those atoms.", "Electrons between the atoms, as in an electride, count as an atom's unless the density has a maximum there.", "The values leave out spin–orbit coupling."], "structure": {"cell": {"a": 4.607, "c": 7.773}, "sites": [["Li", "1a", 0, 0, 0], ["Ba", "1b", 0, 0, 0.5], ["Pt", "2d", "1/3", "2/3", 0.1801], ["Sn", "2d", "1/3", "2/3", 0.8281]], "relaxed_in": "r²SCAN", "starting_structure": "a calculated one from the Alexandria database"}, "values": {"mean_charges_e": {"Li": 0.87, "Ba": 1.33, "Pt": -1.45, "Sn": 0.35}, "mean_basin_volumes_Å3": {"Li": 3.6, "Ba": 28.5, "Pt": 31.0, "Sn": 24.3}}, "ground_state": {"method": "r²SCAN", "program": "our DFT code", "energy_above_hull_meV_per_atom": 7, "magnetic_order": "none"}, "run_times": {"this_property": ["Our DFT code, r²SCAN single point with Bader charges (6 atoms, 847 k-points): 28 s on 4 vCPUs (Intel Xeon)."]}}